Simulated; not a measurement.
{"formula": "Sr2Cr2O7", "space_group": "C2/m", "property": "magnetic ordering temperature, exchange couplings and magnons", "method": {"name": "r²SCAN+U (U = 1 eV on Cr) fit to collinear orders' energies, with a classical Monte Carlo", "program": "The DFT code and UppASD 6.0.2", "known_error": "On oxides and fluorides with a U it was mostly too low, and came within a quarter of the measured ordering temperature for 7 of 9 in our first test but only 1 of 11 in a second, where it gave 0.1 to 2 times the measured one, and it was far too high for a ferromagnetic iodide."}, "notes": ["These values belong to the calculated collinear order, which may well not be the real one, and another order would have others.", "The couplings are from the energies of collinear orders, with the relaxed crystal held. 16 runs were made, in cells of up to 22 atoms. The k-meshes have 60 to 120 points.", "The model leaves out anisotropy, which can hold a collinear order against a small gain.", "The Curie–Weiss temperature is much rougher than an ordering temperature, and can have the wrong sign where couplings compete.", "A coupling's neighbours are the number of such pairs that an atom of its first site has, on average.", "With the same couplings, quantum spins S would have mean-field and Curie–Weiss temperatures (S + 1)/S times as large as these classical ones.", "With a U the couplings and magnons may still be too strong. Classical spins order too low, which can hide that in the temperature.", "The remaining notes are on the crystal's structure and ground state.", "r²SCAN+U can choose the wrong magnetic order, or give one to a crystal that really has none."], "caution": "Some of these results are doubtful; see the notes after them.", "structure": {"cell": {"a": 7.509, "b": 9.755, "c": 4.964, "beta": 100.71}, "sites": [["Sr", "4g", 0, 0.3025, 0], ["Cr", "4i", 0.216, 0, 0.4175], ["O", "2c", 0, 0, 0.5], ["O", "4i", 0.3661, 0, 0.7117], ["O", "8j", 0.2366, 0.1421, 0.2338]], "relaxed_in": "r²SCAN+U (U = 1 eV on Cr)", "starting_structure": "a calculated one from the Alexandria database"}, "values": {"neel_temperature_K": null, "mean_field_temperature_K": null, "curie_weiss_temperature_K": 281, "model_keeps_the_order": false, "magnon_bandwidth_meV": null, "mean_spins_with_what_they_induce_μB": {"Cr": 1.0}, "chief_couplings": [{"pair": "Cr–Cr", "distance_Å": 3.49, "neighbours": 1, "spins": "parallel", "J_meV": 73.9}, {"pair": "Cr–Cr", "distance_Å": 4.19, "neighbours": 1, "spins": "parallel", "J_meV": 0.35}, {"pair": "Cr–Cr", "distance_Å": 4.77, "neighbours": 1, "spins": "opposed", "J_meV": -1.0}, {"pair": "Cr–Cr", "distance_Å": 4.96, "neighbours": 2, "spins": "opposed", "J_meV": -0.48}, {"pair": "Cr–Cr", "distance_Å": 4.96, "neighbours": 2, "spins": "opposed", "J_meV": 0.23}]}, "ground_state": {"method": "r²SCAN+U", "program": "dft", "energy_above_hull_meV_per_atom": 110, "magnetic_order": "antiferromagnetic", "kind_of_order_is_decided_in_this_method": false}, "notes_on_the_results": {"notes": ["They are fitted to E = −Σ J e·e over pairs of unit vectors, so a positive J favours parallel spins. There are 7 couplings, out to 6.5 Å, which take in those of longer bonds. Of the couplings, 2 are too small to tell from none, and taken as none. The fit misses the energies by 0.27 meV per spin, where those energies span 75 meV per spin.", "All of one atom's couplings add up to: Cr +75.7 meV. In such a sum each counts as positive where it favours this order. In the model, parallel spins lie 1.5 meV per spin above this order, with the structure held.", "Cooled in UppASD, the model ends in another collinear order, 0.47 meV per spin below this order. That gain is 1.2% of the cooled state's energy. In that state the Cr–Cr pairs at 4.96 Å that are opposed in this order have a mean cosine of 0.00. The gain is under twice what the fit misses its own energies by, so it doesn't show which state is really lower.", "In a classical Monte Carlo (UppASD) the cooled state orders at 13 K, against 297 K in mean field. Since that state isn't the collinear order that was calculated, neither of its temperatures is given as a value.", "The remaining notes are on the crystal's structure and ground state.", "The magnetic order is undecided, since the lowest states are too close to rank with confidence.", "The gap depends on the order: in r²SCAN+U and on the same k-points, another state, with a net moment of 2.0 μB per formula unit, has a gap that is 0.25 eV narrower.", "In its magnetic order, a distortion shifts atoms by up to 0.02 Å, which is averaged out in the structure that is given.", "In our tests on oxides of tetravalent or pentavalent Cr, so narrow a gap in r²SCAN with a U was typically a quarter of HSE06's. So it may be several times too narrow, though the only one that we could set against measurement was too wide."]}, "run_times": {"this_property": ["r²SCAN+U single point, 14 runs (22 atoms, spin-polarised): from 22 s (63 k-points) to 6.3 min (60 k-points) on 16 vCPUs, summing to 20 min.", "r²SCAN+U single point, 2 runs (11 atoms, 120 k-points, spin-polarised): 35 s to 4.8 min each on 4 vCPUs (AMD EPYC).", "UppASD, classical Heisenberg Monte Carlo temperature scan with the model's ground state (4 spins and 14 couplings per cell, supercells of some thousands of spins): 33 s on 16 vCPUs (AMD EPYC).", "Together these used 5.9 vCPU-hours."]}}